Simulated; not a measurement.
{"formula": "NbNiIn", "space_group": "F-43m", "property": "effective masses", "method": {"name": "r²SCAN without spin–orbit coupling or phonons, as the bare bands' conductivity masses, averaged over each edge's carriers at 300 K", "program": "The DFT code and BoltzTraP2 26.3.1", "known_error": "We have no test on the edges of a gap that may lie between d levels, whose masses depend strongly on the functional."}, "notes": ["The distance to the next band is the least at one k-point, among the states within 0.1 eV of the edge.", "Spin–orbit coupling splits a degenerate valence top, and in our tests on nine cubic crystals made the holes' density-of-states mass 1.8 times lighter.", "The remaining notes are on the crystal's structure and ground state.", "In an intermetallic compound, boride, carbide or silicide of a transition metal, the gap in r²SCAN can be too wide as well as too narrow."], "caution": "Some of these results are doubtful; see the notes after them.", "values": {"electron_mass_mₑ": 0.43, "electron_density_of_states_mass_mₑ": 1.2, "effective_density_of_conduction_states_at_300_K_per_cm3": 3.2e+19, "conduction_bottom_at": "X", "distance_to_the_next_conduction_band_eV": 0.71, "hole_mass_mₑ": 0.23, "hole_density_of_states_mass_mₑ": 0.8, "effective_density_of_valence_states_at_300_K_per_cm3": 1.8e+19, "valence_top_at": "X", "distance_to_the_next_valence_band_eV": 0.0}, "structure": {"cell": {"a": 5.959}, "sites": [["Nb", "4a", 0, 0, 0], ["Ni", "4c", 0.25, 0.25, 0.25], ["In", "4b", 0.5, 0.5, 0.5]], "relaxed_in": "r²SCAN", "starting_structure": "a calculated one from the Alexandria database"}, "ground_state": {"method": "r²SCAN", "program": "dft", "energy_above_hull_meV_per_atom": 52, "magnetic_order": "none"}, "notes_on_the_results": {"notes": ["Spin–orbit coupling, which is left out, takes much of HSE06's gap, so the real masses may be far from these, and even several times lighter.", "Two bands meet at the valence top.", "With spin–orbit coupling HSE06 leaves little or no gap, so the real crystal may be a semimetal without these band edges."]}, "run_times": {"this_property": ["r²SCAN single point with band energies, 6 runs (3 atoms, 432 k-points): from 5 s (bands at 45 k-points) to 16 s (bands at 320 k-points) on 4 vCPUs, summing to 60 s.", "BoltzTraP2, band interpolation and Boltzmann transport (3 atoms, 3 bands, 414 irreducible k-points): 39 s on 4 vCPUs (AMD EPYC).", "Together these used 6.6 vCPU-minutes."]}}